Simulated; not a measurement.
{"formula": "TiO2", "space_group": "Pbcn", "property": "surface energy and band edges", "of": {"face": "(1 1 0)", "termination": "O, with Ti at 0.23 Å beneath it as cut"}, "method": {"name": "r²SCAN on a slab, with HSE06 for the band edges that are marked so", "program": "dft", "known_error": "In our tests on ten faces, ionisation energies were on average 0.4 eV off in HSE06 and 0.8 in r²SCAN, and up to 1.1 and 1.7 too low (MgO), and seven faces' affinities 0.3 and 0.4 eV off on average, and up to 0.9 and 1.2; the surface energy is untested."}, "notes": ["The cut breaks 22.9 Ti–O (1.95 to 2.10 Å) bonds per nm², for the two new faces together.", "The slab is bare and stoichiometric. A learned potential (PET-OMat) chose its cut and starting positions, from which r²SCAN relaxed it, with its middle held. A reconstruction may have been missed.", "The remaining notes are on the crystal's structure and ground state.", "A real form can lie above another if it is made at high pressure or temperature. DFT can also misrank two forms, as r²SCAN puts rutile above anatase, and hcp Co above bcc.", "In a wide-gap oxide of Ti, V, Nb, Ta, Mo or W, the gap in r²SCAN is typically 0 to 15% below the measured edge of absorption, by our tests."], "structure": {"cell": {"a": 4.545, "b": 5.513, "c": 4.894}, "sites": [["Ti", "4c", 0, 0.1757, 0.25], ["O", "8d", 0.2289, 0.1182, 0.5808]], "relaxed_in": "r²SCAN", "starting_structure": "a measured one from the Crystallography Open Database", "slab": {"atoms": 60, "thickness_A": 17.5, "surface_cell": {"a": 4.89, "b": 7.15, "gamma": 90.0}}}, "values": {"surface_energy_J_per_m2": 1.17, "ionisation_energy_eV": 7.33, "electron_affinity_eV": 4.28, "ionisation_energy_hse06_eV": 8.03, "electron_affinity_hse06_eV": 3.84, "gap_at_face_eV": 3.05, "tensile_surface_stress_averaged_over_directions_N_per_m": 2.3, "outer_atoms_move_out_from_slab_middle_A": {"O": 0.32}}, "measured": ["Measured on TiO2 (phase not stated): electron affinity 4.8 eV (single crystal, (110) face, derived from measured work function minus bulk Fermi level depth, UPS and conductivity).", "Measured on TiO2 (P42/mnm): ionisation energy 8 eV ((110) face).", "Measured on TiO2 (P42/mnm): ionisation energy 7.67 eV (single crystal, (110) face, UPS work function plus XPS valence-band edge).", "Measured on TiO2 (rutile, P42/mnm): mean surface energy 2.2 J/m² (calorimetry).", "Measured on TiO2 (rutile, P42/mnm): mean surface energy 2.2 J/m² (surface enthalpy)."], "ground_state": {"method": "r²SCAN", "program": "dft", "energy_above_hull_meV_per_atom": 8, "magnetic_order": "none"}, "notes_on_the_results": {"notes": ["Another cut of this face gives 1.21 J/m².", "The remaining notes are on the crystal's structure and ground state.", "The crystal lies 8 meV per atom above another structure of this formula, a measured one (COD 7206075) in space group I4_1/amd."]}, "run_times": {"this_property": ["The learned potential PET-OMat, first guess at the structure, which DFT may not use (12 atoms): 9 s on 4 vCPUs (AMD EPYC).", "The learned potential PET-OMat, screening and relaxations of candidate slabs, 4 runs (at most 128 atoms): from 47 s (1 face) to 9.0 min (14 faces) on 16 vCPUs, summing to 12 min.", "r²SCAN relaxation in a fixed cell, 8 runs (cell with vacuum): from 9 s (24 atoms, 16 k-points, 4 steps) to 21 s (60 atoms, 12 k-points, 10 steps) on 16 vCPUs (AMD EPYC), summing to 1.8 min.", "r²SCAN single point, 10 runs: from 4 s (12 atoms, 5×5×5 k-mesh) to 18 s (36 atoms, 15 k-points, cell with vacuum) on 4 vCPUs, summing to 2.0 min.", "r²SCAN single point, 5 runs (cell with vacuum): from 10 s (36 atoms, 25 k-points) to 16 s (60 atoms, 20 k-points) on 16 vCPUs (AMD EPYC), summing to 64 s.", "r²SCAN single point with band energies, 4 runs (cell with vacuum): from 18 s (36 atoms, 25 k-points, bands at 38 k-points) to 32 s (60 atoms, 20 k-points, bands at 28 k-points) on 16 vCPUs (AMD EPYC), summing to 96 s.", "r²SCAN single point with band energies (12 atoms, 54 k-points, bands at 1 k-point): 4 s on 4 vCPUs (AMD EPYC).", "HSE06 single point with band energies (12 atoms, 54 k-points, bands at 4 k-points): 10 s on 16 vCPUs (AMD EPYC).", "HSE06 single point, 4 runs (cell with vacuum): from 67 s (24 atoms, 9 k-points) to 3.8 min (36 atoms, 6 k-points) on 16 vCPUs (AMD EPYC), summing to 9.8 min.", "Together these used 7.2 vCPU-hours.", "These runs were for 4 cuts of its faces together."]}}